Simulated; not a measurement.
{"formula": "Mg4HgS5", "space_group": "R3m", "property": "effective masses", "method": {"name": "r²SCAN without spin–orbit coupling or phonons, as the bare bands' conductivity masses, averaged over each edge's carriers at 300 K", "program": "The DFT code and BoltzTraP2 26.3.1", "known_error": "In our tests against HSE06 with spin–orbit coupling, r²SCAN's mean masses were 8% off for the electrons of 12 semiconductors and 13% off for the holes of nine, which were mostly too light."}, "notes": ["A carrier's mass is the harmonic mean over directions.", "The distance to the next band is the least at one k-point, among the states within 0.1 eV of the edge.", "Spin–orbit coupling splits a degenerate valence top, and can make the holes' density-of-states mass lighter.", "Values are capped at 50 mₑ. A heavier mass is only rough, and the interpolation's noise can make it far too light.", "The remaining notes are on the crystal's structure and ground state.", "The gap in r²SCAN is typically 20 to 30% too narrow, by our tests."], "values": {"electron_mass_mₑ": 0.3, "electron_masses_by_direction_mₑ": {"in the ab plane": 0.23, "along c": 0.73}, "electron_density_of_states_mass_mₑ": 0.31, "effective_density_of_conduction_states_at_300_K_per_cm3": 4.3e+18, "conduction_bottom_at": "Γ", "distance_to_the_next_conduction_band_eV": 1.5, "hole_mass_mₑ": 1.1, "hole_masses_by_direction_mₑ": {"in the ab plane": 0.72, "along c": "over 50"}, "hole_density_of_states_mass_mₑ": 2.4, "effective_density_of_valence_states_at_300_K_per_cm3": 9.2e+19, "valence_top_at": "Γ", "distance_to_the_next_valence_band_eV": 0.0}, "structure": {"cell": {"a": 4.044, "c": 49.429}, "sites": [["Mg", "3a", 0, 0, 0], ["Mg", "3a", 0, 0, 0.1969], ["Mg", "3a", 0, 0, 0.3988], ["Mg", "3a", 0, 0, 0.7978], ["Hg", "3a", 0, 0, 0.597], ["S", "3a", 0, 0, 0.1472], ["S", "3a", 0, 0, 0.3492], ["S", "3a", 0, 0, 0.5454], ["S", "3a", 0, 0, 0.7482], ["S", "3a", 0, 0, 0.9505]], "relaxed_in": "r²SCAN", "starting_structure": "a calculated one from the Alexandria database"}, "ground_state": {"method": "r²SCAN", "program": "dft", "energy_above_hull_meV_per_atom": 38, "magnetic_order": "none"}, "notes_on_the_results": {"notes": ["Holes, whose edge lies at Γ: 0.72 mₑ in the ab plane and 7300 along c, with a harmonic mean of 1.07. Their density-of-states mass, with all bands and valleys, is 2.37 mₑ. Two bands meet at the edge."]}, "run_times": {"this_property": ["r²SCAN single point with band energies, 4 runs (10 atoms, 49 k-points): from 6 s (bands at 1 k-point) to 19 s (bands at 73 k-points) on 4 vCPUs (AMD EPYC), summing to 47 s.", "r²SCAN single point with band energies, 3 runs (10 atoms, 49 k-points): from 7 s (bands at 105 k-points) to 17 s (bands at 320 k-points) on 16 vCPUs (AMD EPYC), summing to 38 s.", "BoltzTraP2, band interpolation and Boltzmann transport (10 atoms, 3 bands, 238 irreducible k-points): 4 s on 4 vCPUs (AMD EPYC).", "Together these used 14 vCPU-minutes."]}}